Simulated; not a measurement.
{"formula": "Bi2Ir2O7", "space_group": "Fd-3m", "property": "dilute substitutional solute", "of": {"solute": "Hf"}, "method": {"name": "r²SCAN supercell, relaxed in a fixed cell and corrected for its strain", "program": "dft", "known_error": "In pure non-magnetic metals, plain r²SCAN missed 22 measured heats of solution by 0.13 eV on average and up to 0.5, 32 changes of volume by 0.6 Å³ and up to 3.8, with transition metals' the worst, and 18 bindings with a vacancy by 0.07 eV and up to 0.2, and all three heats at saturation were 0.3 to 0.7 eV too high; no compound was checked."}, "notes": ["One atom of Hf took the place of one of Ir or Bi or O in a supercell of 88 atoms that repeats every 10.3 Å, and the atoms were relaxed in the fixed cell. Each of four unlike sites was calculated.", "An element's sites are numbered in the order in which the structure lists them.", "The values leave out spin–orbit coupling."], "values": {"replaces": "Ir", "heat_of_solution_from_its_element_eV": -8.3, "chemical_potential_of_the_replaced_atom_for_that_heat_from_its_element_eV": -0.69, "heat_of_solution_at_saturation_eV": 0.9, "change_of_volume_Å3_per_solute_atom": 7.4}, "structure": {"origin_choice": 2, "cell": {"a": 10.333}, "sites": [["Bi", "16c", 0, 0, 0], ["Ir", "16d", 0.5, 0.5, 0.5], ["O", "8a", 0.125, 0.125, 0.125], ["O", "48f", 0.4191, 0.125, 0.125]], "relaxed_in": "r²SCAN", "starting_structure": "a calculated one from the Materials Project"}, "ground_state": {"method": "r²SCAN", "program": "dft", "energy_above_hull_meV_per_atom": 0, "magnetic_order": "none"}, "notes_on_the_results": {"notes": ["Its heat of solution on Ir is −8.30 eV, counted from hcp Hf (space group P6_3/mmc), so dissolving it gives off heat. That is for the growth of the host that favours the solute most, with a chemical potential, counted from the element at 0 K, of −0.69 eV for Ir, in equilibrium with O₂ gas at 1000 K and 1 bar and solid Bi₂O₃ from the Materials Project. The heat would be −8.13 eV on Bi, −1.47 eV on O1 and −0.52 eV on O2, in the growth that favours each. So those differences needn't be site preferences. The Hf prefers the site of Ir to that of Bi by 0.22 eV where the host is grown poorest in Ir, the site of Ir to that of Bi by 0.12 eV where it is poorest in Bi, and the site of Ir to that of Bi by 0.05 eV where it is poorest in O. At saturation the heat on Ir is 0.90 eV, with chemical potentials, counted from the elements at 0 K, of −8.51 eV for Hf and 0.00 eV for Ir, in equilibrium with solid Bi₂O₃ from the Materials Project and solid HfO₂ from the Materials Project. The higher the heat at saturation, the less dissolves.", "With the Hf on Ir, relaxing moves the nearest atoms: 6 O by 0.06 Å outwards. The Hf stays on the site, and as nearest neighbours has 6 O at 2.07 Å. By the cell's stress and the host's bulk modulus, each atom of Hf would swell the crystal by 7.4 Å³, or 59% of a mean atom's volume. For the fixed cell's strain, 0.02 eV has been taken off its energy there. This state has no moments, and no run started with one on the solute.", "On Bi the Hf would change the volume by −3.5 Å³, and has 8 O at 1.99 to 2.94 Å. On O1 it would change the volume by +11.7 Å³, ends 2.39 Å off the site, and has 6 O at 2.06 to 2.46 Å.", "With the Hf on O2, a check fails. Of the 49 atoms over 5.1 Å away, it moves 1 by more than the 0.5 Å that is allowed. The largest such move is O's 0.80 Å, so the supercell may be too small for it, or the crystal unstable. That bears only on a much dearer site's figure.", "No site between the atoms was calculated. Each cell was relaxed again after the Hf had been pushed 0.3 Å off its place, so that no symmetry could hold it. That lowered the cell's energy by 0.13 eV for the lone Hf on Bi, 14.15 eV for the lone Hf on O1 and 3.27 eV for the lone Hf on O2, and the results above are for those forms. A lower form may still have been missed. Zero-point motion and the entropy of vibrations are left out."]}, "run_times": {"this_property": ["Choice of a supercell: 1 s on 16 vCPUs (AMD EPYC).", "r²SCAN single point (22 atoms, 8×8×8 k-mesh): 7 s on 16 vCPUs (AMD EPYC).", "r²SCAN single point, 17 runs: from 7 s (22 atoms, 8×8×8 k-mesh) to 7.3 min (88 atoms, 128 k-points) on 16 vCPUs (AMD EPYC), summing to 47 min.", "r²SCAN relaxation in a fixed cell, 15 runs (88 atoms, 3×3×3 k-mesh): from 28 s (4 steps) to 6.3 min (15 steps) on 16 vCPUs (AMD EPYC), summing to 37 min.", "Together these used 23 vCPU-hours.", "Its runs, timed or not, include those on the perfect crystal, but not any shared ones behind its elements' energies and its competing phases."]}}